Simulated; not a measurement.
{"formula": "ZnSiN2", "space_group": "Pna2_1", "property": "point defect", "of": {"defect": "Si on Zn's site"}, "method": {"name": "DD-RSH-CAM supercell at one k-point, with the atoms relaxed from where r²SCAN left them after a search in PBEsol, and corrected for its size, with r²SCAN's changes of energy in a larger supercell of 160 atoms", "program": "VASP 6.6.1, with our DFT code for the band gap and the permittivities, and pydefect 0.10.1 for the correction", "known_error": "This sort of defect wasn't checked systematically, but donors' levels deeper than 0.1 eV were 0.4 eV from measured ones on average, and anion vacancies' 0.2 eV; those tests had no larger supercell and no relaxation in the hybrid."}, "notes": ["Charges from +2 to 0 were calculated, in a supercell of 64 atoms whose images lie 9.6 Å apart. There, at one mean-value k-point, away from Γ, VASP relaxed 16 defect structures with PBEsol, and then, with r²SCAN, the best at each charge that the defect held. A relaxation stops, often at its first step in the second functional, once it is predicted to gain under 4 meV more in the first or 8 meV in the second, and that gain is counted. One that runs out of steps may have up to 50 meV left. The size correction (after Kumagai and Oba) uses a static permittivity of 9.0 to 9.8 by axis.", "Only the nearest neighbours are listed, so longer bonds may be left out.", "The remaining notes are on the crystal's structure and ground state.", "The gap in r²SCAN is typically 20 to 30% too narrow, by our tests."], "caution": "Some of these results are doubtful; see the notes after them.", "structure": {"cell": {"a": 5.235, "b": 6.254, "c": 5.022}, "sites": [["Zn", "4a", 0.0836, 0.1245, 0], ["Si", "4a", 0.0727, 0.6251, 0.001], ["N", "4a", 0.0555, 0.5988, 0.3469], ["N", "4a", 0.1077, 0.1519, 0.4055]], "relaxed_in": "r²SCAN", "starting_structure": "a calculated one from the Materials Project"}, "values": {"host_band_gap_eV": 5.49, "stable_charges": [2, 0], "further_charges_may_be_stable": true, "transition_levels": [{"charges": "+2/0", "above_valence_band_eV": 4.68, "below_conduction_band_eV": 0.81}]}, "ground_state": {"method": "r²SCAN", "program": "our DFT code", "energy_above_hull_meV_per_atom": 0, "magnetic_order": "none"}, "notes_on_the_results": {"notes": ["VASP then relaxed the perfect cell and four of the defect's structures in DD-RSH-CAM, on the same lattice. The perfect cell's atoms moved by up to 0.02 Å, which gained 0.09 eV, and the defect's structures were given the same moves beforehand. The valence-band top is the perfect cell's highest level, moved by r²SCAN's step from its k-point to the true top. The gap of 5.49 eV is DD-RSH-CAM's by our DFT code on r²SCAN's structure, less the 0.06 eV by which relaxing narrowed it at the cell's k-point. DD-RSH-CAM's share of exact exchange falls from 100% at short range to 21% at long range, which is the inverse of the crystal's electronic permittivity, and is half way between at 0.3 Å.", "With r²SCAN, VASP also relaxed the states that are stable or nearly so in a larger supercell, of 160 atoms whose images lie 12.5 Å apart, and corrected them likewise. That changed their energies by −0.01 eV at +2, 0.00 eV at +1 and +0.01 eV at 0. DD-RSH-CAM wasn't run in that cell, and its energies at those charges are given the same changes.", "As the Fermi level rises through the gap, the defect's charge goes from +2 to 0. (+2/0) lies 4.68 eV above the valence-band top and 0.81 eV below the conduction-band bottom. It takes more than one electron at once (negative U), and there the charge +1 lies 0.15 eV higher. No negative state was found to be stable in the gap.", "Counting from the valence-band top, the study from r²SCAN's energies, in HSE06's gap of 4.9 eV, has (+2/+1) at 4.07 eV; (+1/0) at 4.25 eV. That puts (+2/+1) 0.78 eV and (+1/0) 0.61 eV below HSE06's conduction-band bottom. That study's energy at a charge of +1 isn't plain r²SCAN's, whose self-interaction tends to spread a carrier. The trapped electron's energy is taken from its orbital, as calculated in the same structure without that carrier. Not all of that study's levels are settled.", "At a charge of +2, it has 4 N at 1.79 to 1.82 Å, where Zn had 4 N at 2.04 to 2.06 Å. At a charge of 0, it has 3 N at 1.76 to 1.88 Å, where Zn had 4 N at 2.04 to 2.06 Å (of which 1 N is now 3.04 Å away), and lies 0.9 Å off the site.", "The defect's own relaxation in DD-RSH-CAM gained 0.02 eV at +2, 0.01 eV at +1 and 0.02 eV at 0. With self-interaction taken out, the study in r²SCAN traps an electron 0.78 eV from the conduction-band bottom, at a charge of +1. Methods can differ by half an eV or more on such a carrier, even on one structure.", "The following capture's numbers are only for information, and aren't settled, since one of its two states isn't counted as stable. At a charge of 0 the defect can capture a hole from the valence-band top, which frees 4.53 eV. The atoms then move, by 6.5 amu^½ Å in mass-weighted distance, and give 1.78 eV to phonons, so the emission peaks at 2.75 eV. Of that relaxation, 0.18 eV is the correction for the cell's size, mostly for the ions' polarisation beyond it. The motion and its forces are only those within the cell. By the forces that set off that motion, the phonons' mean energy is 55 meV, and so the Huang–Rhys factor is 32. That makes the band 0.74 eV wide at half its height in the cold, and 0.83 eV at 300 K. The two states' parabolas cross 1.1 eV up, which is the classical barrier to capture without light. Any error in DD-RSH-CAM's gap passes into these energies. This capture is at the level (+1/0), 4.53 eV above the valence-band top and 0.96 eV below the conduction-band bottom. That isn't among the levels above, since the state at a charge of +1 misses being stable by 0.15 eV where it comes nearest. In that state, with one unpaired electron and 66% of the atoms' spin on one Si and two N, it has 4 N at 1.88 to 1.92 Å, where Zn had 4 N at 2.04 to 2.06 Å.", "No run was made at a negative charge, since the search stops where PBEsol shows no level of the defect's own for more electrons, so such a state isn't ruled out."]}, "run_times": {"this_property": ["Our DFT code, r²SCAN DFPT permittivity and Born charges with their ground state (16 atoms, 72 k-points, further k-points of its own for the field's response): 11 s on 16 vCPUs (AMD EPYC).", "Our DFT code, RPA@r²SCAN dielectric matrix at one q-point with its ground state (16 atoms, 4 k-points, 686 empty bands, 150 eV screening cutoff): 15 s on 16 vCPUs (AMD EPYC).", "Our DFT code, DD-RSH-CAM single point (16 atoms, 36 k-points): 24 s on 16 vCPUs (AMD EPYC).", "Our DFT code, DD-RSH-CAM's screened stand-in single point with band energies (16 atoms, 36 k-points, bands at 8 k-points): 1.9 min on 16 vCPUs (Intel Xeon).", "Our DFT code, r²SCAN single point (16 atoms, 72 k-points): 8 s on 4 vCPUs (Intel Xeon 6975P-C).", "Our DFT code, HSE06 single point with band energies (16 atoms, 36 k-points, bands at 8 k-points): 66 s on 16 vCPUs (AMD EPYC).", "Our DFT code, r²SCAN single point with band energies (16 atoms, 108 k-points, bands at 4 k-points): 10 s on 4 vCPUs (AMD EPYC).", "Our DFT code, r²SCAN DFPT Γ-point phonons, permittivity and Born charges with their ground state (16 atoms, 72 k-points, further k-points of its own for the field's response): 4 s on one H100 GPU.", "pydefect, finite-size charge corrections, 23 runs: 2 to 3 s each on 4 vCPUs, summing to 53 s.", "Its runs, timed or not, include those on the perfect crystal, and the semilocal search for the defect's structures."]}}